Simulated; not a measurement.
{"formula": "Cs2VSeS2", "space_group": "C2/m", "property": "orbital make-up of the electronic states", "method": {"name": "r²SCAN+rVV10, with Löwdin's projections of the states", "program": "our DFT code", "known_error": "In our tests on 61 crystals, our DFT code and VASP agreed within 0.05 eV on a centre and 1 point on a share nine times in ten, but another choice of orbitals often changes a share by 10 to 60% of itself, and typically moves a centre by 0.1 eV, or by 0.3 for an early metal's d and 0.7 for a metal's p."}, "notes": ["Our DFT code projects the states on free atoms' orbitals, made orthogonal by Löwdin's method, and our own script averages over energy, so counts and shares are approximate.", "A shell's centre is the mean energy of the middle 80% of its filled states, over all its element's atoms, and its marks are the means around their 10% and 90% points. Its count includes its share of the bonds, so a formally empty shell has one too.", "Energies are from the valence-band top, and states are counted down to −17 eV. A shell may have gaps between its marks, so its centre is a mean and needn't be a level. Weight in a distant band can pull a mark far out, and the centre too.", "The shares of the highest filled and the lowest empty state are means over any states that are degenerate with them. Those within 0.3 eV can differ, since a flatter band nearby can outweigh that state.", "The rest of the states lies in shells that aren't named, such as most elements' outer s, or in no orbital, as between the atoms. Most metals' empty p shells aren't projected on, so their neighbours' counts and shares take in part of that weight.", "The empty d shell of Cs isn't projected on, so the other atoms' shares take in part of that weight.", "These states are calculated without spin–orbit coupling, which would split Cs 5p and Se 4p."], "caution": "The crystal's structure or ground state is in some doubt; see the notes after the results.", "values": {"filled_shells": {"Cs 5p": {"electrons_per_atom": 6.0, "centre_eV": -8.64, "lower_mark_eV": -8.9, "upper_mark_eV": -8.4}, "V 3d": {"electrons_per_atom": 3.8, "centre_eV": -2.49, "lower_mark_eV": -5.5, "upper_mark_eV": -0.1}, "Se 4p": {"electrons_per_atom": 4.9, "centre_eV": -2.07, "lower_mark_eV": -3.0, "upper_mark_eV": -1.2}, "S 3p": {"electrons_per_atom": 4.8, "centre_eV": -2.9, "lower_mark_eV": -4.0, "upper_mark_eV": -1.5}}, "shares_within_0.3_eV_of_the_valence_band_top_percent": {"V 3d": 81, "S 3p": 8, "Se 4p": 3, "the rest": 7}, "shares_within_0.3_eV_of_the_conduction_band_bottom_percent": {"V 3d": 73, "Se 4p": 11, "S 3p": 10, "the rest": 6}, "shares_of_the_highest_filled_state_percent": {"V 3d": 81, "S 3p": 8, "Se 4p": 3, "the rest": 7}, "shares_of_the_lowest_empty_state_percent": {"V 3d": 70, "Se 4p": 12, "S 3p": 9, "the rest": 9}}, "structure": {"cell": {"a": 13.793, "b": 7.255, "c": 10.01, "beta": 125.62}, "sites": [["Cs", "4i", 0.0754, 0, 0.354], ["Cs", "4i", 0.2814, 0, 0.1734], ["V", "4i", 0.3982, 0, 0.8416], ["Se", "4i", 0.3972, 0, 0.6132], ["S", "4g", 0, 0.2575, 0], ["S", "4i", 0.2209, 0, 0.7798]], "relaxed_in": "r²SCAN+rVV10", "starting_structure": "a calculated one from the Open Quantum Materials Database"}, "ground_state": {"method": "r²SCAN+rVV10", "program": "our DFT code", "energy_above_hull_meV_per_atom": 6, "magnetic_order": "none"}, "notes_on_the_results": {"notes": ["The highest energy at which Cs 5p holds most of the states is −8.37 eV, and the next band begins 3.95 eV above that.", "The remaining notes are on the crystal's structure and ground state.", "At its size, the gap in r²SCAN+rVV10 is typically 20 to 40% too narrow, by our tests, and can be under half the real one."]}, "run_times": {"this_property": ["Our DFT code, r²SCAN+rVV10 single point with density of states (12 atoms, 5×5×5 k-mesh, 9×9×9 k-mesh for the density of states): 32 s on 16 vCPUs (AMD EPYC)."]}}